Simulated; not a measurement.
{"formula": "BaMg3GeN4", "space_group": "Cm", "property": "lattice thermal conductivity", "of": {"temperature_K": 300}, "method": {"name": "the phonons' Boltzmann equation with three-phonon, four-phonon and isotope scattering, and wave-like tunnelling between branches, on forces from r²SCAN", "program": "The DFT code, phono3py 4.13 and FourPhonon 1.3, with our own scripts for the force constants", "known_error": "In our test of r²SCAN near 300 K on 44 crystals that are bonded in three dimensions, it lay typically 13% above single crystals' measured values and 50% above polycrystals', and one in ten was off by a factor of 2."}, "notes": ["The crystal is taken as perfectly ordered, and any mixing of its elements on one kind of site, as in a solid solution, would usually lower the conductivity, and greatly if their masses differ widely.", "The conductivity is a mean over directions, for the perfect lattice as it is at 0 K, whether or not that survives to this temperature.", "The force constants were fitted to the forces in 158 randomly displaced supercells, with Born charges found by perturbation theory with r²SCAN.", "The strongest bonds set the cubic forces' share, which says little of a loosely held atom.", "The carriers' medians are weighted by the heat that each mode carries, and that of the free path needn't be the product of the other two. These medians follow whichever modes still carry the heat, so more scattering can raise them.", "The carriers' speed along a direction is only its part that way, and the figures that name no direction are of the mean.", "Branches are counted from the lowest at each wavevector.", "The phonons' mesh has 1,050 wavevectors, and a listed mode's share of the heat is that of all its equivalent wavevectors together. The modes nearest Γ also stand for the longer waves that the mesh misses, so their shares, and those of the lowest frequencies, depend on the mesh.", "Tunnelling between branches is in the conductivity, and is left out of the shares of the heat and of the medians.", "Wavevectors q are in the reciprocal axes of the conventional cell.", "The remaining notes are on the crystal's structure and ground state.", "The gap in r²SCAN is typically 20 to 30% too narrow, by our tests."], "values": {"conductivity_W_per_m_K": 6.7, "conductivity_by_axis_W_per_m_K": {"a": 5.7, "b": 9.7, "c": 5.4}, "principal_conductivities_W_per_m_K": [4.8, 5.7, 9.7], "isotopically_pure_conductivity_W_per_m_K": 6.9, "conductivity_in_100_nm_grains_W_per_m_K": 4.3, "conductivity_by_axis_within_one_100_nm_grain_W_per_m_K": {"a": 3.2, "b": 6.8, "c": 3.1}, "frequency_below_which_heat_is_carried_in_100_nm_grains_cm-1": {"50%": 113, "90%": 337}, "percent_of_heat_by_the_lowest_three_branches_in_100_nm_grains": 51, "lattice_thermal_diffusivity_mm2_per_s": 2.9, "isochoric_heat_capacity_MJ_per_m3_K": 2.32, "heat_carriers": {"median_free_path_nm": 48, "median_speed_km_per_s": 3.0, "median_lifetime_ps": 16, "percent_of_heat_capacity_that_carries_half_the_heat": 0.64}, "heat_carriers_along_the_best_direction": {"median_speed_km_per_s": 2.3, "median_lifetime_ps": 5.9, "percent_of_heat_capacity_that_carries_half_the_heat": 1.8}, "heat_carriers_along_the_worst_direction": {"median_speed_km_per_s": 2.3, "median_lifetime_ps": 19, "percent_of_heat_capacity_that_carries_half_the_heat": 0.19}, "frequency_below_which_heat_is_carried_cm-1": {"50%": 64, "90%": 299}, "percent_of_heat_by_frequency_cm-1": {"0 to 50": 34, "50 to 100": 31, "100 to 150": 10, "150 to 200": 7, "200 to 250": 4, "250 to 300": 3, "300 to 350": 4, "350 to 400": 2, "over 400": 4}, "percent_of_heat_by_branch": {"1": 20, "2": 24, "3": 24, "4": 4, "5": 5, "6": 3, "7 to 27": 20}, "modes_that_carry_the_most_heat": [{"branch": 3, "at": "q = (0, 1/15, 0)", "equivalent_wavevectors": 2, "frequency_cm-1": 44, "speed_km_per_s": 6.4, "lifetime_ps": 50, "percent_of_heat": 3.6}, {"branch": 3, "at": "q = (1/5, 1/15, −1/7)", "equivalent_wavevectors": 4, "frequency_cm-1": 60, "speed_km_per_s": 5.8, "lifetime_ps": 32, "percent_of_heat": 3.2}, {"branch": 2, "at": "q = (1/5, 0, −1/7)", "equivalent_wavevectors": 2, "frequency_cm-1": 26, "speed_km_per_s": 4.0, "lifetime_ps": 120, "percent_of_heat": 3.0}, {"branch": 3, "at": "q = (1/5, 0, −1/7)", "equivalent_wavevectors": 2, "frequency_cm-1": 40, "speed_km_per_s": 6.4, "lifetime_ps": 46, "percent_of_heat": 3.0}, {"branch": 2, "at": "q = (0, 1/15, 0)", "equivalent_wavevectors": 2, "frequency_cm-1": 28, "speed_km_per_s": 4.2, "lifetime_ps": 77, "percent_of_heat": 2.4}, {"branch": 3, "at": "q = (1/5, 0, 0)", "equivalent_wavevectors": 2, "frequency_cm-1": 51, "speed_km_per_s": 6.0, "lifetime_ps": 33, "percent_of_heat": 2.3}, {"branch": 2, "at": "q = (1/5, 1/15, 0)", "equivalent_wavevectors": 4, "frequency_cm-1": 39, "speed_km_per_s": 3.6, "lifetime_ps": 53, "percent_of_heat": 2.1}, {"branch": 1, "at": "q = (1/5, 1/15, −1/7)", "equivalent_wavevectors": 4, "frequency_cm-1": 33, "speed_km_per_s": 3.6, "lifetime_ps": 50, "percent_of_heat": 1.9}], "heat_capacity_weighted_anharmonic_linewidth_percent_of_frequency": 1.4, "cubic_forces_at_classical_thermal_displacements_percent_of_harmonic": 16, "four_phonon_percent_of_heat_carrying_phonons_scattering": 6, "tunnelling_percent_of_conductivity": 3}, "structure": {"cell": {"a": 11.927, "b": 3.425, "c": 8.448, "beta": 134.58}, "sites": [["Ba", "2a", 0, 0, 0], ["Mg", "2a", 0.1858, 0, 0.5604], ["Mg", "2a", 0.3807, 0, 0.202], ["Mg", "2a", 0.6517, 0, 0.8329], ["Ge", "2a", 0.8116, 0, 0.4483], ["N", "2a", 0.259, 0, 0.8624], ["N", "2a", 0.4059, 0, 0.6244], ["N", "2a", 0.6205, 0, 0.3739], ["N", "2a", 0.7862, 0, 0.2087]], "relaxed_in": "r²SCAN", "starting_structure": "a calculated one, made by putting other elements into a structure from the Materials Project or the Crystallography Open Database and relaxing it with the learned potential PET-OMat"}, "ground_state": {"method": "r²SCAN", "program": "dft", "energy_above_hull_meV_per_atom": 17, "magnetic_order": "none"}, "notes_on_the_results": {"notes": ["The direction of the lowest principal value lies 12° from the normal to a and b.", "The conductivity would be 6% higher without four-phonon scattering, and 1% lower in the relaxation-time approximation.", "Our own correction for the longest sound waves, which phono3py's mesh samples poorly, gives 15% of the conductivity.", "The grains' walls are taken to scatter every phonon. The conductivity in grains includes 0.22 W/(m K) of tunnelling, which was calculated again with the walls' scattering added to the modes' widths. The values by axis within one grain include tunnelling.", "Tunnelling isn't calculated again for the mean values without four-phonon scattering and with one isotope of each element, but is held at 0.22 W/(m K).", "By the fitted force constants, the lowest optical mode at Γ is 90 cm⁻¹, moving the atoms mostly along b, with 59% of its kinetic energy on Ba, 18% on Ge, 12% on Mg and 10% on N; and the lowest mode of the waves that double the cell, at q = (0, 0, 1/2), is 63 cm⁻¹, moving the atoms mostly along b, with 96% of its kinetic energy on Ba. A mode can be low because its atoms are heavy, so these shares needn't show which atom is held most loosely.", "A separate calculation of its harmonic spectrum, by frozen waves, found no imaginary mode at its own wavevectors."]}, "run_times": {"this_property": ["Drawing of randomly displaced supercells: 1 s on 4 vCPUs (AMD EPYC).", "r²SCAN single point, 160 runs: from 5 s (27 atoms, 2×2×2 k-mesh) to 29 s (45 atoms, 8 k-points) on 4 vCPUs (AMD EPYC), summing to 32 min.", "r²SCAN single point, 2 runs (45 atoms, 12 k-points): 7 to 9 s each on 16 vCPUs (AMD EPYC).", "r²SCAN DFPT permittivity and Born charges with their ground state (9 atoms, 144 k-points, further k-points of its own for the field's response): 31 s on 16 vCPUs (AMD EPYC).", "phono3py and FourPhonon, phonon Boltzmann transport with three-phonon scattering and randomly sampled four-phonon processes, after a fit of force constants to given forces (9 atoms, 1,050 three-phonon q-points): 6.3 min on 16 vCPUs (AMD EPYC).", "Together these used 4.0 vCPU-hours."]}}